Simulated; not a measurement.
{"formula": "CrP2S6", "space_group": "R3", "property": "magnetocrystalline anisotropy and orbital moments", "method": {"name": "r²SCAN with spin–orbit coupling, in the projected form, by second variation, summed by tetrahedra", "program": "dft", "known_error": "On 20 ferromagnetic metals in our tests, given their measured structures and orders, it had the measured easy direction for 16 and the anisotropy constant within a factor of two for 10, but another order can reverse its sign. r²SCAN has no unique form for spins that can tilt. On 60 random magnets with small cells, in the DFT code but with smearing, older PAW data and coarser k-meshes, the spin–orbit part in its multicollinear form, which we trust less, differed from the projected form's by a median of 21%, and had the other sign for 6. In the projected form, second variation came within 10% of self-consistent runs for 56 of the 58 of those that had both."}, "notes": ["The anisotropy is for 0 K, and includes the dipolar energy. We haven't tested the orbital moments against measurements.", "An element's sites are numbered as they come in the structure.", "The remaining notes are on the crystal's structure and ground state.", "Without a U, r²SCAN+rVV10 can turn an insulating sulfide or selenide with moments into a metal, as r²SCAN did GaV₄S₈ in our tests, though most such metals had no gap in HSE06 either.", "r²SCAN+rVV10 can give a metal moments that are too large, or that the real one lacks, and can choose the wrong order."], "caution": "Some of these results are doubtful; see the notes after them.", "structure": {"cell": {"a": 5.848, "c": 18.893}, "sites": [["Cr", "3a", 0, 0, 0], ["P", "3a", 0, 0, 0.2754], ["P", "3a", 0, 0, 0.3909], ["S", "9b", 0.0146, 0.3576, 0.7499], ["S", "9b", 0.0154, 0.6569, 0.5834]], "relaxed_in": "r²SCAN+rVV10", "starting_structure": "a calculated one from the Alexandria database"}, "values": {"anisotropy_constant_MJ_per_m3": -0.032, "anisotropy_energy_meV_per_magnetic_atom": -0.037, "easy_plane_at_right_angles_to": "c", "direction_is_clear_of_the_k_point_error": false, "spin_magnetisation_T": 0.13, "orbital_moments_μB": {"spins along c": {"Cr": -0.019, "S1": 0.001, "S2": 0.001}, "spins along [1 0.57 0]": {"Cr": -0.019, "S1": 0.003, "S2": 0.003}}}, "ground_state": {"method": "r²SCAN+rVV10", "program": "dft", "energy_above_hull_meV_per_atom": 79, "magnetic_order": "ferromagnetic"}, "notes_on_the_results": {"notes": ["Spin–orbit coupling is added to the collinear state by second variation. In r²SCAN the spin moments within atomic spheres are Cr 2.59, S1 −0.08, S2 −0.09 μB.", "The spins come out lying in the plane at right angles to c. Along c they cost 0.0370 meV per magnetic atom more, so K = −0.0318 MJ/m³, to within about 0.0208 from the k-points and how they are summed. K is too near its error, so which direction is easier isn't settled. The order has less symmetry than the crystal, and these directions are for one of its domains.", "In meV per magnetic atom, the energy along [1 0.57 0] less that along c is made of +0.0042 from spin–orbit coupling in second variation with smearing, −0.0347 from removing the smearing and −0.0065 from the dipolar fields between the atoms (without a sample's shape). Half the change in each element's spin–orbit energy is Cr −0.0278, P +0.0019, S +0.0295. That splits what two elements cause together equally between them, and would add up to the first part if second order were exact. The shares leave out what removing the smearing adds, so they are at best a rough guide to which element causes the anisotropy.", "Orbital moments are means over a site's atoms, projected on orthogonalised (Löwdin) atomic orbitals, in second variation, and positive where parallel to the atom's spin.", "The anisotropy field 2|K|/M would be 0.64 T, but no field, magnetic hardness or energy product is given as a value, since K's sign isn't settled.", "The elements' parts nearly cancel, so second variation may be far off a self-consistent result.", "The dipolar part is summed over the spin density of the run without spin–orbit coupling. It leaves out each atom's field on itself, taking an atom to be all the points that lie nearest to it. With touching spheres as the atoms, it would be −0.0092 meV per magnetic atom, in place of −0.0065.", "In its projected form, r²SCAN sees the spin density only along the direction that is being tested, so a tilt of the spins away from that direction has no exchange field.", "The finest k-mesh has 2,048 points. The directions' energies are summed on it by tetrahedra, which have no smearing but converge more slowly with the k-mesh. The density, the spin and orbital moments and the elements' shares have a Gaussian smearing of 0.1 eV. The PAW data and the cutoff, of 528 eV, are the defaults of the DFT code."]}, "run_times": {"this_property": ["r²SCAN single point (9 atoms, 256 k-points, spin-polarised): 37 s on 8 vCPUs (Intel Xeon).", "NumPy and SciPy, dipolar sum over the spin density: 4 s on 8 vCPUs (Intel Xeon).", "r²SCAN single point with force-theorem magnetic anisotropy, continued from the converged state (9 atoms, 256 k-points, 2,048-point k-mesh for the non-self-consistent bands, spin-polarised): 5.6 min on 8 vCPUs (Intel Xeon).", "Together these used 50 vCPU-minutes."]}}